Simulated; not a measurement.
{"formula": "Sr3PtGa10O20", "space_group": "C2/m", "property": "refractive index and optical absorption", "method": {"name": "r²SCAN by independent particles, moved to HSE06's gap, without excitons, local fields, phonons or spin–orbit coupling", "program": "dft", "known_error": "In our tests on 54 crystals with direct gaps over 1.2 eV, it missed the refractive index measured below the gap by 3% on average, while Abbe numbers were about a quarter too high, and absorption near the edge was often only half the measured."}, "notes": ["If p, d or f levels of Pt form a band edge, spin–orbit coupling mixes them, which can brighten a weak or forbidden transition, though not one that parity forbids, and can shrink the spread between polarisations.", "If this gap lies between the filled and the empty d levels of Pt, excitations within that shell can absorb light far below it.", "The onsets share the error of HSE06's gap. We have no test on such crystals, and in our tests on nine compounds of Pd, Pt or Ir without moments, none an oxide, fluoride or chloride, HSE06 missed the measured gap by 0.3 eV on average, either way.", "The remaining notes are on the crystal's structure and ground state.", "In our tests on compounds of Rh, Ir, Pd, Pt or Au with oxygen or a halogen, the gap in r²SCAN was typically 30 to 50% narrower than HSE06's, which may itself be too wide."], "caution": "Some of these results are doubtful; see the notes after them.", "structure": {"cell": {"a": 15.5, "b": 11.626, "c": 5.178, "beta": 108.96}, "sites": [["Sr", "2a", 0, 0, 0], ["Sr", "4i", 0.2746, 0, 0.2929], ["Pt", "2b", 0, 0.5, 0], ["Ga", "4h", 0, 0.3664, 0.5], ["Ga", "8j", 0.1386, 0.283, 0.1673], ["Ga", "8j", 0.1424, 0.136, 0.6543], ["O", "4i", 0.0946, 0, 0.4933], ["O", "4i", 0.4327, 0, 0.5993], ["O", "8j", 0.0756, 0.3813, 0.8865], ["O", "8j", 0.08, 0.2522, 0.4223], ["O", "8j", 0.1409, 0.1404, 0.009], ["O", "8j", 0.2406, 0.3627, 0.3498]], "relaxed_in": "r²SCAN", "starting_structure": "a guess, made by putting other elements into another crystal's structure, and relaxing or resizing it with learned potentials"}, "values": {"refractive_index_at_long_wavelengths": 1.83, "electronic_permittivity": 3.35, "refractive_index_at_589_nm": 1.86, "refractive_index_at_589_nm_by_polarisation": {"nearly perpendicular to the bc plane": 1.83, "along b": 1.86, "at 3° from c": 1.89}, "birefringence_at_long_wavelengths": 0.058, "birefringence_at_589_nm": 0.063, "abbe_number": 38, "onset_of_direct_absorption_at_1_per_μm_eV": 4.72, "onset_above_band_gap_eV": 0.94, "onset_of_direct_absorption_at_10_per_μm_eV": 5.63, "direct_absorption_at_589_nm_per_μm": 0, "efficiency_of_an_ideal_solar_cell_0.5_μm_thick_by_direct_absorption_percent": 0.0}, "ground_state": {"method": "r²SCAN", "program": "dft", "energy_above_hull_meV_per_atom": 0, "magnetic_order": "none"}, "notes_on_the_results": {"notes": ["Every transition is moved up by 1.27 eV, which makes the least direct gap 4.11 eV, as in HSE06. The band gap in HSE06 is 3.78 eV, and without phonons nothing is absorbed between the two.", "The transition across r²SCAN's least direct gap, at Γ, is forbidden or nearly so: its Kane energy 2|p|²/m is under 0.01 eV. The first transition at that point whose mean Kane energy is 1 eV or more lies 0.92 eV higher.", "Direct absorption that is under 1 per μm, but can still matter in a thick piece, begins at the least direct gap of 4.11 eV.", "Some polarisation reaches 1 per μm at 4.67 eV, and at 4.88 eV all of them do, a spread of 0.21 eV. The first polarisation lies along b and the last at 6° from a, 90° apart.", "Up to 11 eV, the mean ε₂, smoothed by 0.1 eV, has a peak of 2.8 at 6.7 eV.", "Spin–orbit coupling, which is left out, narrows the least direct gap by 0.20 eV, and may move the onsets by as much."]}, "run_times": {"this_property": ["HSE06 single point with band energies (34 atoms, 24 k-points, bands at 1 k-point): 39 s on 16 vCPUs (AMD EPYC).", "r²SCAN single point with independent-particle optics (34 atoms, 40 k-points, 20-point k-mesh for the optics, 266 bands, k·p interpolation between the k-points): 52 s on 16 vCPUs (AMD EPYC).", "r²SCAN single point with independent-particle optics (34 atoms, 40 k-points, 1 k-point for the optics, 72 empty bands): 19 s on 16 vCPUs (AMD EPYC).", "Together these used 29 vCPU-minutes."]}}